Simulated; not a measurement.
{"formula": "Cs3IrH6", "space_group": "Fm-3m", "property": "band gap under pressure", "method": {"name": "r²SCAN, from cells of slightly less and more volume with the shape and atoms relaxed, at 0 K", "program": "dft", "known_error": "In our tests of r²SCAN on nine mostly stiff crystals without moments, the gap's dE/d ln V was on average 1.0 eV from the measured one and its dE/dP 7 meV per GPa, though a soft crystal's error per GPa can be many times that."}, "notes": ["The slopes leave out spin–orbit coupling, which can change them.", "The remaining notes are on the crystal's structure and ground state.", "The gap in r²SCAN is typically 20 to 30% too narrow, by our tests.", "With spin–orbit coupling a gap in r²SCAN is usually too narrow, so it needn't be nearer the real one than the gap without."], "structure": {"cell": {"a": 9.097}, "sites": [["Cs", "4a", 0, 0, 0], ["Cs", "8c", 0.25, 0.25, 0.25], ["Ir", "4b", 0.5, 0.5, 0.5], ["H", "24e", 0.3155, 0, 0]], "relaxed_in": "r²SCAN", "starting_structure": "a calculated one from the Alexandria database"}, "values": {"gap_slope_with_pressure_meV_per_GPa": 42.6, "gap_slope_with_log_volume_eV": -1.0, "least_direct_gap_slope_with_log_volume_eV": -1.0, "hydrostatic_bulk_modulus_GPa": 23.5}, "ground_state": {"method": "r²SCAN", "program": "dft", "energy_above_hull_meV_per_atom": 0, "band_gap_eV": 3.21, "band_gap_with_spin_orbit_eV": 2.85, "magnetic_order": "none"}, "notes_on_the_results": {"notes": ["With 2% less and more volume (steps of 0.02 in ln V), and the shape and atoms relaxed, the pressure changes by +0.49 and −0.45 GPa, which is a bulk modulus of 23.5 GPa.", "The r²SCAN gap changes by +20 meV when squeezed and by −20 meV when stretched, so dE/d ln V is −1.00 eV and dE/dP is 42.6 meV per GPa.", "The gap stays direct, so the least direct gap has nearly the same slope."]}, "run_times": {"this_property": ["r²SCAN relaxation in a fixed cell, 3 runs (10 atoms, 6×6×6 k-mesh): from 9 s (1 step) to 13 s (3 steps) on 4 vCPUs (Intel Xeon), summing to 34 s.", "r²SCAN single point with band energies, 3 runs (10 atoms, 4×4×4 k-mesh, bands at 22 k-points): 7 to 8 s each on 4 vCPUs (Intel Xeon), summing to 22 s.", "Together these used 3.7 vCPU-minutes."]}}